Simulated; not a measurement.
{"material": "PdCoO₂ on AlP(110)", "family": "semiconductors under one contact", "design": {"semiconductor": "AlP", "face": "(110)", "contact": "PdCoO2"}, "name": "PdCoO₂ on AlP(110)", "semiconductor": "AlP", "semiconductor_face": "(110)", "contact": "PdCoO2", "contact_structure": "delafossite", "contact_space_group": "R-3m", "spin": "none, so any magnetic order is left out", "terminating_element": null, "segregated_element": null, "method": "Periodic cells of alternating semiconductor and contact, each with two interfaces and its own orientation of the contact, which takes the strain. The learned potential PET-MAD chose each cell's endings and arrangement. Our DFT code then relaxed all but the semiconductor's middle in r²SCAN (PAW, 480 eV). A barrier joins r²SCAN's Fermi level to the bulk's HSE06 band edges through the electrostatic potential in that middle, with spin–orbit coupling in the valence edge. It and the interface energy are means of the cell's two interfaces. The interface energy is against the bulk semiconductor and the strained contact, whose strain energy is the learned potential's, at the chemical potentials given, which are in the middle of any range that is left free, and against the pure element for any added atoms. That with no reservoir has each cell at the potentials that favour it least, of those that the two crystals allow. A relaxation has settled once its forces are under 0.12 eV/Å and the next step promises under 0.03 eV, or once they are under 0.35 eV/Å and two steps have gained under 0.03 eV.", "check_against_measurements": {"summary": "The calculated electron barriers were compared with 84 published values, for cleanly laid metals and a few silicides on 16 semiconductors, and their difference between two semiconductors under one contact was 0.42 eV off (root mean square), or 0.38 eV without two partly finished cases. Diamond, SiC, GaN and ZnO were then set aside, as their barriers had been 0.6 to 1.2 eV off in separate checks of changing the contact, and on the other eleven it was 0.30 eV off, against 0.58 eV for predicting none, with barriers that were 0.16 eV too low on average, and nearly 0.4 eV on ZnS, ZnTe and CdTe. The difference between two contacts on one III–V crystal was worse than predicting none, and so was that between two nitrides or other such compounds on Si or Ge. On Ge, counting a later comparison, six of the seven contacts that were calculated under 0.35 eV measure 0.49 to 0.60. The ordered alloys, InAs, GaSb, AlSb, AlP, BP, BAs, BeTe, CdSe, the polar faces of CdS, compound contacts on any of these but Si and Ge, hole barriers, interface energies and the effect of changing the face are unchecked.", "properties": {"electron barrier": {"bar": "missed, with an error in a change of 0.42 eV, against a bar of 0.40 and 1.50 for predicting no change, once two partly finished cases are counted", "least_change_taken_as_resolved": "0.45 eV"}}, "failed": {"a barrier's change between two contacts on one III–V crystal": "an error in a change of 0.22 eV, against a bar of 0.40 and 0.17 for predicting no change", "a barrier's change between two nitrides or other such compounds on Si or Ge": "an error in a change of 0.36 eV, against a bar of 0.40 and 0.26 for predicting no change"}}, "notes": ["every interface is clean and at 0 K; the search lets the outer 3 to 4 Å of each crystal mix, which for a reactive metal can take up most or all of the contact, as that may be only 11 Å thick", "the search is short and can miss the lowest arrangement, and the barriers have no image lowering or band bending", "the k-mesh is shifted to leave out the zone's centre, so states at a band's very edge aren't sampled; a negative barrier means that the Fermi level lies in the band, and its size is rough", "VASP supplied the band edges' small steps from the k-mesh to the true extrema, and the spin–orbit shift"], "caution": "Some of these results are doubtful; see the notes after them.", "electron_barrier_eV": 0.7, "hole_barrier_eV": 1.56, "hse06_band_gap_eV": 2.26, "interface_energy_J_per_m2": -2.77, "interface_energy_with_no_reservoir_J_per_m2": -0.76, "values_are": "means over the cells", "cells_without_a_result": 0, "barrier_standard_error_eV": 0.27, "barrier_standard_error_is": "from the difference between a cell's two interfaces", "chemical_potentials_against_the_elements_eV": {"Al": -0.75, "P": -0.75, "Pd": -1.44, "Co": -1.44, "O": -0.72}, "cells": [{"contact_face": "(0001)", "contact_strains_percent": [5.4, -3.2], "area_angstrom2": 84.7, "formula": "Al53Co24O72P50Pd36", "electron_barrier_eV": 0.43, "hole_barrier_eV": 1.83, "interface_energy_J_per_m2": -3.12, "rough_electron_barriers_at_the_semiconductors_upper_and_lower_faces_from_the_field_in_its_middle_eV": [0.07, 0.79], "k_mesh": [6, 2, 1], "largest_force_eV_per_angstrom": 0.088, "relaxation_settled": true, "thickest_mixed_layer_angstrom": 2.3, "contact_atoms": 132, "contact_atoms_over_3.6_angstrom_from_the_semiconductors": 86, "structure_from_the_learned_potential": {"lattice_angstrom": [[0.0, 5.472, 0.0], [-15.477, 0.0, 0.0], [-7.46, -0.729, 41.15]], "species": ["Pd", "Pd", "Pd", "Pd", "Pd", "Pd", "Pd", "Pd", "Pd", "Pd", "Pd", "Pd", "O", "P", "O", "O", "O", "O", "O", "O", "O", "O", "Al", "Al", "Al", "P", "O", "P", "Al", "O", "O", "P", "P", "Al", "P", "P", "Al", "Al", "Al", "Al", "Al", "Al", "Al", "P", "P", "P", "P", "Al", "P", "Al", "P", "Al", "P", "Al", "P", "Al", "P", "Al", "P", "Al", "P", "Al", "P", "Al", "P", "Al", "P", "Al", "P", "Al", "P", "Al", "P", "Al", "P", "Al", "P", "Al", "P", "Al", "P", "Al", "P", "Al", "P", "Al", "P", "Al", "P", "Al", "P", "Al", "P", "Al", "P", "Al", "P", "Al", "P", "Al", "P", "Al", "P", "P", "P", "P", "Al", "Al", "Al", "Al", "P", "Al", "Al", "Al", "P", "P", "P", "Al", "P", "O", "O", "O", "P", "P", "Al", "Pd", "O", "Al", "Al", "O", "O", "O", "O", "O", "O", "Al", "Al", "O", "O", "P", "Pd", "Pd", "Pd", "Pd", "Pd", "Pd", "Pd", "Pd", "Pd", "Pd", "Pd", "O", "O", "O", "O", "O", "O", "O", "O", "O", "O", "O", "O", "Co", "Co", "Co", "Co", "Co", "Co", "Co", "Co", "Co", "Co", "Co", "Co", "O", "O", "O", "O", "O", "O", "O", "O", "O", "O", "O", "O", "Pd", "Pd", "Pd", "Pd", "Pd", "Pd", "Pd", "Pd", "Pd", "Pd", "Pd", "Pd", "O", "O", "O", "O", "O", "O", "O", "O", "O", "O", "O", "O", "Co", "Co", "Co", "Co", "Co", "Co", "Co", "Co", "Co", "Co", "Co", "Co", "O", "O", "O", "O", "O", "O", "O", "O", "O", "O", "O", "O"], "cartesian_positions_angstrom": [[-9.35, 2.973, -14.71], [-1.46, 1.582, -14.688], [-14.357, 0.305, -14.66], [-6.813, 1.617, -14.623], [-4.242, 0.378, -14.597], [-14.337, 3.048, -14.613], [-3.925, 3.143, -14.593], [-1.351, 4.358, -14.602], [-11.792, 1.685, -14.592], [-11.836, 4.424, -14.596], [-9.272, 0.216, -14.509], [-6.925, 4.337, -14.473], [-1.41, 1.311, -12.765], [-8.365, 4.594, -12.76], [-7.154, 1.477, -12.695], [-9.334, 3.294, -12.671], [-14.264, 0.235, -12.545], [-11.733, 1.809, -12.481], [-3.347, 3.565, -12.467], [-4.537, 0.419, -12.455], [-14.143, 3.228, -12.364], [-0.898, 4.169, -12.356], [-1.87, 2.685, -11.936], [-13.367, 1.694, -11.896], [-5.738, 1.841, -11.853], [-14.949, 4.477, -11.792], [-5.593, 3.646, -11.728], [-4.324, 4.522, -11.657], [-10.613, 2.808, -11.517], [-8.086, 4.769, -11.254], [-11.434, 4.19, -10.917], [-1.882, 1.456, -9.778], [-9.774, 1.481, -9.69], [-7.864, 5.599, -9.721], [-13.428, 1.303, -9.615], [-5.803, 1.275, -9.589], [-11.501, 5.328, -9.634], [-15.388, 5.533, -9.595], [-3.806, 5.522, -9.54], [-1.908, 2.702, -7.753], [-5.848, 2.789, -7.773], [-13.485, 2.761, -7.743], [-9.702, 2.736, -7.72], [-7.791, 4.14, -7.811], [0.009, 4.083, -7.758], [-3.834, 4.067, -7.719], [-11.589, 4.117, -7.631], [-11.604, 0.035, -5.763], [-13.552, 1.379, -5.811], [-7.735, -0.008, -5.83], [-9.655, 1.368, -5.787], [-3.877, 0.009, -5.802], [-5.808, 1.391, -5.831], [0.011, -0.009, -5.808], [-1.924, 1.353, -5.808], [-9.673, 2.736, -3.869], [-11.608, 4.104, -3.869], [-5.804, 2.736, -3.869], [-7.738, 4.104, -3.869], [-1.935, 2.736, -3.869], [-3.869, 4.104, -3.869], [-13.542, 2.736, -3.869], [0.0, 4.104, -3.869], [-7.738, 0.0, -1.935], [-9.673, 1.368, -1.935], [-3.869, 0.0, -1.935], [-5.804, 1.368, -1.935], [0.0, 0.0, -1.935], [-1.935, 1.368, -1.935], [-11.608, 0.0, -1.935], [-13.542, 1.368, -1.935], [-5.804, 2.736, 0.0], [-7.738, 4.104, 0.0], [-1.935, 2.736, 0.0], [-3.869, 4.104, 0.0], [-13.542, 2.736, 0.0], [0.0, 4.104, 0.0], [-9.673, 2.736, 0.0], [-11.608, 4.104, 0.0], [-3.869, 0.0, 1.935], [-5.804, 1.368, 1.935], [0.0, 0.0, 1.935], [-1.935, 1.368, 1.935], [-11.608, 0.0, 1.935], [-13.542, 1.368, 1.935], [-7.738, 0.0, 1.935], [-9.673, 1.368, 1.935], [-1.935, 2.736, 3.869], [-3.869, 4.104, 3.869], [-13.542, 2.736, 3.869], [0.0, 4.104, 3.869], [-9.673, 2.736, 3.869], [-11.608, 4.104, 3.869], [-5.804, 2.736, 3.869], [-7.738, 4.104, 3.869], [0.027, -0.026, 5.87], [-1.904, 1.362, 5.818], [-11.646, 0.034, 5.762], [-13.564, 1.415, 5.867], [-7.76, 0.005, 5.755], [-9.694, 1.359, 5.802], [-3.856, 0.0, 5.776], [-5.808, 1.324, 5.783], [-7.745, 4.007, 7.606], [-3.906, 3.988, 7.643], [-11.609, 4.173, 7.692], [-9.715, 2.761, 7.694], [-1.894, 2.772, 7.72], [-5.848, 2.638, 7.715], [-13.509, 2.792, 7.83], [-15.446, 4.182, 7.952], [-7.916, 5.303, 9.477], [-3.999, 5.349, 9.476], [-11.534, 5.559, 9.584], [-2.099, 1.327, 9.575], [-5.937, 1.145, 9.613], [-9.593, 1.415, 9.657], [-15.386, 0.348, 9.792], [-13.357, 1.589, 9.881], [-10.995, 4.243, 10.762], [-8.44, 4.275, 10.924], [-15.452, 0.206, 11.589], [-4.326, 4.215, 11.661], [-9.78, 4.257, 11.696], [-1.983, 2.269, 11.683], [-13.004, 3.249, 11.692], [-0.533, 3.224, 11.956], [-5.822, 1.406, 11.923], [-9.018, 1.516, 11.96], [-2.812, 3.889, 12.118], [-4.997, 2.926, 12.275], [-4.92, 5.4, 12.524], [-9.828, 2.984, 12.576], [-9.806, 5.503, 12.615], [-7.41, 1.412, 12.579], [-14.076, 0.647, 12.693], [-1.266, 4.958, 12.7], [-2.298, 0.951, 12.724], [-12.618, 5.198, 12.742], [-14.739, 3.139, 13.013], [-15.162, 4.619, 14.65], [-2.331, 3.688, 14.716], [-14.957, 1.852, 14.72], [-4.818, 2.48, 14.716], [-7.322, 3.843, 14.752], [-4.83, 5.2, 14.742], [-7.347, 1.117, 14.737], [-9.853, 2.549, 14.777], [-2.263, 0.975, 14.788], [-12.541, 0.324, 14.76], [-9.868, 5.248, 14.795], [-4.786, 5.066, 16.747], [-4.78, 2.328, 16.756], [-7.356, 0.972, 16.739], [-9.947, 5.067, 16.765], [-7.362, 3.71, 16.789], [-9.94, 2.333, 16.755], [-12.528, 0.887, 16.722], [-15.107, 4.999, 16.762], [-12.524, 3.661, 16.767], [-15.1, 2.254, 16.784], [-2.2, 0.931, 16.764], [-2.19, 3.662, 16.79], [-3.883, 3.685, 17.696], [-3.888, 0.95, 17.692], [-6.47, 5.07, 17.695], [-9.052, 3.692, 17.706], [-6.467, 2.332, 17.694], [-9.055, 0.959, 17.696], [-11.649, 5.017, 17.701], [-14.186, 3.638, 17.706], [-11.645, 2.297, 17.67], [-14.206, 0.897, 17.71], [-1.3, 5.023, 17.709], [-1.3, 2.29, 17.713], [-3.001, 2.311, 18.645], [-3.0, 5.053, 18.643], [-5.576, 3.7, 18.643], [-8.152, 2.323, 18.644], [-5.573, 0.962, 18.64], [-8.155, 5.069, 18.646], [-10.74, 3.658, 18.646], [-13.297, 2.266, 18.638], [-10.726, 0.934, 18.642], [-13.306, 5.008, 18.654], [-0.417, 3.654, 18.656], [-0.412, 0.915, 18.656], [-5.582, 0.949, 20.637], [-5.59, 3.684, 20.639], [-8.165, 2.318, 20.639], [-10.737, 0.934, 20.639], [-8.167, 5.052, 20.64], [-10.75, 3.666, 20.644], [-13.308, 2.285, 20.639], [-0.421, 0.92, 20.642], [-13.315, 5.02, 20.649], [-0.43, 3.658, 20.642], [-3.018, 2.306, 20.637], [-3.015, 5.04, 20.634], [-5.589, 0.938, 22.632], [-5.599, 3.671, 22.637], [-8.179, 2.312, 22.634], [-10.755, 0.938, 22.644], [-8.178, 5.039, 22.635], [-10.763, 3.677, 22.649], [-13.326, 2.303, 22.644], [-0.432, 0.926, 22.63], [-13.33, 5.037, 22.651], [-0.436, 3.666, 22.634], [-3.03, 2.3, 22.628], [-3.025, 5.034, 22.626], [-4.698, 5.04, 23.582], [-4.698, 2.302, 23.588], [-7.282, 0.94, 23.573], [-9.864, 5.043, 23.593], [-7.283, 3.673, 23.588], [-9.865, 2.308, 23.588], [-12.444, 0.935, 23.603], [-15.021, 5.03, 23.587], [-12.448, 3.671, 23.606], [-15.009, 2.298, 23.577], [-2.123, 0.924, 23.559], [-2.126, 3.67, 23.568], [-3.806, 3.675, 24.504], [-3.799, 0.929, 24.543], [-6.38, 5.05, 24.513], [-8.962, 3.674, 24.538], [-6.382, 2.3, 24.526], [-8.957, 0.942, 24.496], [-11.556, 5.05, 24.555], [-14.119, 3.655, 24.536], [-11.548, 2.304, 24.55], [-14.129, 0.934, 24.53], [-1.254, 5.046, 24.502], [-1.237, 2.279, 24.482]]}, "structure_relaxed_in_r2scan": {"lattice_angstrom": [[0.0, 5.472, 0.0], [-15.477, 0.0, 0.0], [-7.477, -0.72, 41.181]], "species": ["Pd", "Pd", "Pd", "Pd", "Pd", "Pd", "Pd", "Pd", "Pd", "Pd", "Pd", "Pd", "O", "P", "O", "O", "O", "O", "O", "O", "O", "O", "Al", "Al", "Al", "P", "O", "P", "Al", "O", "O", "P", "P", "Al", "P", "P", "Al", "Al", "Al", "Al", "Al", "Al", "Al", "P", "P", "P", "P", "Al", "P", "Al", "P", "Al", "P", "Al", "P", "Al", "P", "Al", "P", "Al", "P", "Al", "P", "Al", "P", "Al", "P", "Al", "P", "Al", "P", "Al", "P", "Al", "P", "Al", "P", "Al", "P", "Al", "P", "Al", "P", "Al", "P", "Al", "P", "Al", "P", "Al", "P", "Al", "P", "Al", "P", "Al", "P", "Al", "P", "Al", "P", "Al", "P", "P", "P", "P", "Al", "Al", "Al", "Al", "P", "Al", "Al", "Al", "P", "P", "P", "Al", "P", "O", "O", "O", "P", "P", "Al", "Pd", "O", "Al", "Al", "O", "O", "O", "O", "O", "O", "Al", "Al", "O", "O", "P", "Pd", "Pd", "Pd", "Pd", "Pd", "Pd", "Pd", "Pd", "Pd", "Pd", "Pd", "O", "O", "O", "O", "O", "O", "O", "O", "O", "O", "O", "O", "Co", "Co", "Co", "Co", "Co", "Co", "Co", "Co", "Co", "Co", "Co", "Co", "O", "O", "O", "O", "O", "O", "O", "O", "O", "O", "O", "O", "Pd", "Pd", "Pd", "Pd", "Pd", "Pd", "Pd", "Pd", "Pd", "Pd", "Pd", "Pd", "O", "O", "O", "O", "O", "O", "O", "O", "O", "O", "O", "O", "Co", "Co", "Co", "Co", "Co", "Co", "Co", "Co", "Co", "Co", "Co", "Co", "O", "O", "O", "O", "O", "O", "O", "O", "O", "O", "O", "O"], "cartesian_positions_angstrom": [[-9.377, 2.962, -14.723], [-1.453, 1.572, -14.698], [-14.338, 0.302, -14.667], [-6.801, 1.616, -14.661], [-4.309, 0.376, -14.609], [-14.322, 3.041, -14.612], [-3.845, 3.15, -14.601], [-1.315, 4.362, -14.617], [-11.774, 1.673, -14.598], [-11.845, 4.415, -14.594], [-9.288, 0.215, -14.513], [-7.009, 4.321, -14.494], [-1.434, 1.332, -12.775], [-8.418, 4.58, -12.77], [-7.133, 1.536, -12.731], [-9.363, 3.269, -12.673], [-14.291, 0.244, -12.541], [-11.754, 1.782, -12.487], [-3.356, 3.584, -12.467], [-4.559, 0.427, -12.463], [-14.157, 3.24, -12.348], [-0.909, 4.188, -12.344], [-1.881, 2.706, -11.943], [-13.389, 1.699, -11.916], [-5.733, 1.864, -11.862], [-14.956, 4.486, -11.792], [-5.584, 3.66, -11.67], [-4.327, 4.547, -11.657], [-10.634, 2.779, -11.532], [-8.102, 4.76, -11.269], [-11.441, 4.163, -10.922], [-1.87, 1.468, -9.787], [-9.775, 1.472, -9.697], [-7.863, 5.586, -9.75], [-13.428, 1.302, -9.613], [-5.802, 1.27, -9.591], [-11.502, 5.316, -9.662], [-15.38, 5.527, -9.583], [-3.795, 5.532, -9.538], [-1.908, 2.698, -7.752], [-5.847, 2.781, -7.784], [-13.483, 2.755, -7.744], [-9.699, 2.732, -7.726], [-7.786, 4.139, -7.821], [0.01, 4.076, -7.742], [-3.833, 4.064, -7.718], [-11.59, 4.115, -7.64], [-11.601, 0.031, -5.771], [-13.55, 1.378, -5.805], [-7.735, -0.013, -5.839], [-9.654, 1.368, -5.787], [-3.877, 0.007, -5.806], [-5.809, 1.391, -5.829], [0.013, -0.008, -5.807], [-1.925, 1.351, -5.805], [-9.673, 2.736, -3.869], [-11.608, 4.104, -3.869], [-5.804, 2.736, -3.869], [-7.738, 4.104, -3.869], [-1.935, 2.736, -3.869], [-3.869, 4.104, -3.869], [-13.542, 2.736, -3.869], [0.0, 4.104, -3.869], [-7.738, 0.0, -1.935], [-9.673, 1.368, -1.935], [-3.869, 0.0, -1.935], [-5.804, 1.368, -1.935], [0.0, 0.0, -1.935], [-1.935, 1.368, -1.935], [-11.608, 0.0, -1.935], [-13.542, 1.368, -1.935], [-5.804, 2.736, 0.0], [-7.738, 4.104, 0.0], [-1.935, 2.736, 0.0], [-3.869, 4.104, 0.0], [-13.542, 2.736, 0.0], [0.0, 4.104, 0.0], [-9.673, 2.736, 0.0], [-11.608, 4.104, 0.0], [-3.869, 0.0, 1.935], [-5.804, 1.368, 1.935], [0.0, 0.0, 1.935], [-1.935, 1.368, 1.935], [-11.608, 0.0, 1.935], [-13.542, 1.368, 1.935], [-7.738, 0.0, 1.935], [-9.673, 1.368, 1.935], [-1.935, 2.736, 3.869], [-3.869, 4.104, 3.869], [-13.542, 2.736, 3.869], [0.0, 4.104, 3.869], [-9.673, 2.736, 3.869], [-11.608, 4.104, 3.869], [-5.804, 2.736, 3.869], [-7.738, 4.104, 3.869], [0.025, -0.026, 5.87], [-1.906, 1.364, 5.818], [-11.646, 0.031, 5.771], [-13.565, 1.418, 5.867], [-7.762, 0.006, 5.763], [-9.698, 1.368, 5.81], [-3.86, 0.003, 5.777], [-5.811, 1.331, 5.787], [-7.747, 4.013, 7.616], [-3.902, 3.985, 7.632], [-11.618, 4.18, 7.708], [-9.719, 2.767, 7.72], [-1.889, 2.767, 7.731], [-5.849, 2.639, 7.733], [-13.515, 2.786, 7.851], [-15.449, 4.189, 7.95], [-7.907, 5.311, 9.5], [-4.014, 5.385, 9.444], [-11.547, 5.563, 9.627], [-2.09, 1.327, 9.582], [-5.946, 1.179, 9.636], [-9.596, 1.421, 9.672], [-15.38, 0.324, 9.834], [-13.367, 1.604, 9.905], [-10.948, 4.244, 10.742], [-8.408, 4.286, 10.93], [-15.473, 0.163, 11.603], [-4.314, 4.248, 11.615], [-9.752, 4.265, 11.694], [-1.976, 2.28, 11.698], [-12.983, 3.28, 11.662], [-0.513, 3.187, 12.001], [-5.798, 1.423, 11.987], [-9.023, 1.523, 12.007], [-2.784, 3.93, 11.954], [-4.972, 2.959, 12.203], [-4.881, 5.412, 12.509], [-9.818, 2.998, 12.571], [-9.796, 5.503, 12.614], [-7.406, 1.407, 12.574], [-14.133, 0.49, 12.787], [-1.286, 4.958, 12.764], [-2.301, 0.968, 12.733], [-12.587, 5.2, 12.669], [-14.709, 3.076, 13.02], [-15.08, 4.548, 14.647], [-2.342, 3.74, 14.668], [-14.981, 1.78, 14.711], [-4.831, 2.501, 14.655], [-7.3, 3.885, 14.71], [-4.832, 5.221, 14.717], [-7.354, 1.15, 14.72], [-9.824, 2.586, 14.756], [-2.278, 1.016, 14.787], [-12.503, 0.287, 14.738], [-9.837, 5.272, 14.784], [-4.784, 5.064, 16.724], [-4.781, 2.328, 16.732], [-7.35, 0.976, 16.716], [-9.933, 5.069, 16.745], [-7.356, 3.707, 16.767], [-9.926, 2.339, 16.732], [-12.524, 0.892, 16.696], [-15.119, 5.0, 16.753], [-12.529, 3.667, 16.738], [-15.108, 2.262, 16.775], [-2.206, 0.936, 16.762], [-2.189, 3.661, 16.793], [-3.883, 3.685, 17.7], [-3.897, 0.952, 17.692], [-6.47, 5.068, 17.69], [-9.043, 3.694, 17.701], [-6.464, 2.334, 17.692], [-9.048, 0.962, 17.688], [-11.648, 5.023, 17.689], [-14.187, 3.644, 17.704], [-11.641, 2.309, 17.656], [-14.211, 0.903, 17.702], [-1.306, 5.022, 17.72], [-1.304, 2.294, 17.726], [-3.012, 2.311, 18.655], [-3.008, 5.054, 18.652], [-5.585, 3.702, 18.644], [-8.156, 2.326, 18.643], [-5.575, 0.962, 18.639], [-8.156, 5.073, 18.643], [-10.748, 3.664, 18.641], [-13.297, 2.27, 18.634], [-10.727, 0.941, 18.63], [-13.306, 5.014, 18.648], [-0.42, 3.656, 18.667], [-0.405, 0.916, 18.662], [-5.581, 0.95, 20.638], [-5.596, 3.686, 20.641], [-8.164, 2.321, 20.64], [-10.73, 0.94, 20.633], [-8.167, 5.056, 20.64], [-10.755, 3.672, 20.646], [-13.306, 2.289, 20.638], [-0.415, 0.922, 20.648], [-13.314, 5.024, 20.647], [-0.436, 3.661, 20.652], [-3.029, 2.309, 20.646], [-3.021, 5.043, 20.64], [-5.589, 0.94, 22.636], [-5.594, 3.672, 22.641], [-8.171, 2.315, 22.637], [-10.751, 0.94, 22.644], [-8.176, 5.04, 22.637], [-10.761, 3.68, 22.656], [-13.324, 2.305, 22.643], [-0.434, 0.926, 22.635], [-13.329, 5.035, 22.649], [-0.439, 3.667, 22.642], [-3.033, 2.304, 22.636], [-3.028, 5.037, 22.632], [-4.7, 5.043, 23.59], [-4.702, 2.303, 23.597], [-7.28, 0.942, 23.579], [-9.861, 5.048, 23.601], [-7.281, 3.674, 23.594], [-9.861, 2.31, 23.593], [-12.442, 0.936, 23.604], [-15.024, 5.03, 23.591], [-12.452, 3.673, 23.613], [-15.01, 2.3, 23.583], [-2.127, 0.926, 23.567], [-2.135, 3.676, 23.578], [-3.818, 3.677, 24.528], [-3.804, 0.931, 24.566], [-6.381, 5.051, 24.535], [-8.957, 3.678, 24.554], [-6.385, 2.299, 24.549], [-8.956, 0.943, 24.51], [-11.572, 5.05, 24.577], [-14.125, 3.659, 24.554], [-11.539, 2.306, 24.571], [-14.13, 0.932, 24.528], [-1.261, 5.052, 24.526], [-1.253, 2.284, 24.5]]}}, {"contact_face": "(0001)", "contact_strains_percent": [-1.2, -3.2], "area_angstrom2": 105.9, "formula": "Al68Co48O98P64Pd32", "electron_barrier_eV": 0.97, "hole_barrier_eV": 1.29, "interface_energy_J_per_m2": -2.43, "rough_electron_barriers_at_the_semiconductors_upper_and_lower_faces_from_the_field_in_its_middle_eV": [0.55, 1.38], "depth_of_the_deepest_atom_whose_bonding_differs_from_the_bulks_angstrom": 3.7, "k_mesh": [6, 2, 1], "largest_force_eV_per_angstrom": 0.082, "relaxation_settled": true, "thickest_mixed_layer_angstrom": 1.1, "contact_atoms": 178, "contact_atoms_over_3.6_angstrom_from_the_semiconductors": 102, "structure_from_the_learned_potential": {"lattice_angstrom": [[0.0, 5.472, 0.0], [-19.346, 0.0, 0.0], [2.646, 1.97, 41.078]], "species": ["O", "O", "O", "O", "O", "O", "O", "O", "O", "O", "O", "O", "O", "O", "O", "Co", "O", "Co", "Co", "Co", "Co", "Co", "Co", "Co", "Co", "Co", "Co", "Co", "Co", "Co", "Co", "Co", "O", "O", "O", "O", "O", "O", "O", "O", "O", "O", "O", "O", "O", "O", "Al", "O", "Al", "Al", "Al", "O", "Al", "P", "Al", "Al", "O", "Al", "P", "P", "P", "P", "Al", "P", "P", "P", "P", "P", "P", "Al", "Al", "Al", "P", "Al", "Al", "Al", "Al", "Al", "Al", "Al", "P", "P", "P", "P", "P", "Al", "P", "Al", "P", "Al", "P", "Al", "P", "Al", "P", "Al", "P", "Al", "P", "Al", "P", "Al", "P", "Al", "P", "Al", "P", "Al", "P", "Al", "P", "Al", "P", "Al", "P", "Al", "P", "Al", "P", "Al", "P", "Al", "P", "Al", "P", "Al", "P", "Al", "P", "Al", "P", "Al", "P", "Al", "P", "Al", "P", "Al", "P", "Al", "P", "Al", "P", "Al", "P", "Al", "P", "Al", "P", "Al", "P", "Al", "P", "Al", "P", "P", "P", "P", "Al", "P", "P", "Al", "Al", "Al", "Al", "Al", "Al", "P", "P", "P", "P", "P", "P", "Al", "O", "O", "P", "O", "Al", "Al", "Al", "Al", "Al", "Al", "O", "O", "O", "O", "O", "O", "O", "O", "O", "O", "O", "O", "O", "O", "Co", "Co", "Co", "Co", "Co", "Co", "Co", "Co", "Co", "Co", "Co", "Co", "Co", "Co", "Co", "Co", "O", "O", "O", "O", "O", "O", "O", "O", "O", "O", "O", "O", "O", "O", "O", "O", "Pd", "Pd", "Pd", "Pd", "Pd", "Pd", "Pd", "Pd", "Pd", "Pd", "Pd", "Pd", "Pd", "Pd", "Pd", "Pd", "O", "O", "O", "O", "O", "O", "O", "O", "O", "O", "O", "O", "O", "O", "O", "O", "Co", "Co", "Co", "Co", "Co", "Co", "Co", "Co", "Co", "Co", "Co", "Co", "Co", "Co", "Co", "Co", "O", "O", "O", "O", "O", "O", "O", "O", "O", "O", "O", "O", "O", "O", "O", "O", "Pd", "Pd", "Pd", "Pd", "Pd", "Pd", "Pd", "Pd", "Pd", "Pd", "Pd", "Pd", "Pd", "Pd", "Pd", "Pd"], "cartesian_positions_angstrom": [[-8.656, 1.743, -16.456], [-1.632, 0.483, -16.389], [-11.103, 0.338, -16.478], [-8.644, 4.456, -16.416], [-11.086, 3.09, -16.463], [-6.212, 0.347, -16.349], [-6.187, 3.106, -16.324], [-18.059, 4.163, -16.344], [-13.458, 1.71, -16.401], [-13.476, 4.438, -16.385], [-3.803, 1.768, -16.25], [-3.802, 4.471, -16.244], [-15.875, 3.002, -16.313], [-15.854, 0.294, -16.288], [-1.324, 3.101, -16.242], [-19.275, 5.455, -16.297], [-18.324, 1.544, -16.157], [-9.532, 0.418, -15.571], [-9.499, 3.041, -15.491], [-7.059, 1.745, -15.419], [-7.092, 4.441, -15.408], [-11.773, 1.722, -15.484], [-11.888, 4.433, -15.47], [-14.227, 0.394, -15.427], [-14.278, 3.005, -15.449], [-4.676, 0.384, -15.318], [-2.188, 4.526, -15.342], [-4.632, 3.109, -15.287], [-2.212, 1.796, -15.276], [-16.585, 1.655, -15.288], [-16.595, 4.365, -15.284], [-19.035, 2.999, -15.231], [-0.402, 4.679, -14.632], [-7.972, 0.378, -14.493], [-7.923, 3.061, -14.457], [-5.491, 1.758, -14.376], [-10.288, 4.517, -14.43], [-5.538, 4.438, -14.274], [-14.961, 4.496, -14.306], [-12.473, 0.377, -14.31], [-12.713, 3.06, -14.332], [-3.142, 0.463, -14.165], [-2.853, 3.168, -14.167], [-17.408, 3.004, -14.066], [-17.229, 0.348, -13.912], [-0.642, 1.84, -13.806], [-19.017, 0.325, -13.47], [-14.731, 1.65, -13.047], [-11.149, 5.426, -13.155], [-15.594, 5.642, -13.037], [-8.247, 0.372, -12.782], [-9.86, 1.177, -12.61], [-1.844, 2.841, -12.608], [-3.308, 0.845, -12.548], [-5.852, 4.163, -12.526], [-13.698, 3.016, -12.702], [-6.469, 0.612, -12.349], [-17.395, 3.14, -12.15], [-5.418, 1.782, -11.946], [-0.079, 4.303, -11.716], [-3.645, 4.406, -11.565], [-8.012, 3.959, -11.486], [-9.938, 2.553, -11.406], [-11.792, 3.982, -11.491], [-15.434, 4.121, -11.396], [-17.431, 1.492, -10.015], [-13.536, 1.451, -9.794], [-1.9, 1.573, -9.803], [-5.726, 1.313, -9.696], [-0.023, 5.619, -9.718], [-15.456, 5.631, -9.6], [-7.781, 5.405, -9.584], [-9.743, 1.258, -9.486], [-11.789, 5.426, -9.542], [-3.676, 5.57, -9.483], [-17.413, 2.774, -7.936], [-13.587, 2.684, -7.81], [-1.857, 2.761, -7.788], [-5.762, 2.779, -7.768], [-9.71, 2.725, -7.651], [-19.32, 4.186, -7.802], [-15.493, 4.136, -7.744], [-3.815, 4.099, -7.681], [-7.73, 4.066, -7.674], [-11.648, 4.05, -7.648], [-11.656, 0.007, -5.784], [-13.576, 1.376, -5.804], [-7.726, 0.012, -5.78], [-9.679, 1.337, -5.754], [-3.832, 0.027, -5.779], [-5.785, 1.376, -5.837], [0.039, 0.016, -5.822], [-1.902, 1.39, -5.823], [-15.51, 0.005, -5.811], [-17.414, 1.428, -5.89], [-9.673, 2.736, -3.869], [-11.608, 4.104, -3.869], [-5.804, 2.736, -3.869], [-7.738, 4.104, -3.869], [-1.935, 2.736, -3.869], [-3.869, 4.104, -3.869], [-17.412, 2.736, -3.869], [0.0, 4.104, -3.869], [-13.542, 2.736, -3.869], [-15.477, 4.104, -3.869], [-7.738, 0.0, -1.935], [-9.673, 1.368, -1.935], [-3.869, 0.0, -1.935], [-5.804, 1.368, -1.935], [0.0, 0.0, -1.935], [-1.935, 1.368, -1.935], [-15.477, 0.0, -1.935], [-17.412, 1.368, -1.935], [-11.608, 0.0, -1.935], [-13.542, 1.368, -1.935], [-5.804, 2.736, 0.0], [-7.738, 4.104, 0.0], [-1.935, 2.736, 0.0], [-3.869, 4.104, 0.0], [-17.412, 2.736, 0.0], [0.0, 4.104, 0.0], [-13.542, 2.736, 0.0], [-15.477, 4.104, 0.0], [-9.673, 2.736, 0.0], [-11.608, 4.104, 0.0], [-3.869, 0.0, 1.935], [-5.804, 1.368, 1.935], [0.0, 0.0, 1.935], [-1.935, 1.368, 1.935], [-15.477, 0.0, 1.935], [-17.412, 1.368, 1.935], [-11.608, 0.0, 1.935], [-13.542, 1.368, 1.935], [-7.738, 0.0, 1.935], [-9.673, 1.368, 1.935], [-1.935, 2.736, 3.869], [-3.869, 4.104, 3.869], [-17.412, 2.736, 3.869], [0.0, 4.104, 3.869], [-13.542, 2.736, 3.869], [-15.477, 4.104, 3.869], [-9.673, 2.736, 3.869], [-11.608, 4.104, 3.869], [-5.804, 2.736, 3.869], [-7.738, 4.104, 3.869], [0.016, 0.006, 5.778], [-1.916, 1.378, 5.795], [-15.473, -0.052, 5.849], [-17.386, 1.348, 5.797], [-11.673, -0.039, 5.805], [-13.556, 1.375, 5.828], [-7.751, 0.042, 5.789], [-9.718, 1.317, 5.758], [-3.84, 0.016, 5.828], [-5.82, 1.394, 5.833], [-19.269, 4.085, 7.66], [-11.652, 3.994, 7.774], [-15.489, 4.275, 7.873], [-17.256, 2.819, 7.643], [-3.8, 4.122, 7.762], [-7.825, 4.086, 7.755], [-13.756, 2.77, 7.759], [-5.732, 2.822, 7.734], [-1.881, 2.694, 7.767], [-9.689, 2.637, 7.666], [-11.748, 0.341, 9.207], [-19.13, 5.545, 9.526], [-1.804, 1.134, 9.613], [-5.416, 1.587, 9.624], [-13.782, 1.276, 9.674], [-8.481, 5.0, 9.692], [-9.717, 1.372, 9.689], [-17.288, 1.713, 9.817], [-3.721, 5.15, 9.931], [-18.71, 4.263, 10.672], [-5.276, 4.642, 10.924], [-17.294, 3.71, 10.972], [-3.019, 3.613, 11.009], [-6.666, 0.277, 11.023], [-4.708, 3.011, 11.218], [-15.942, 0.361, 11.285], [-1.878, 2.305, 11.588], [-9.168, 3.585, 11.543], [-13.219, 2.241, 11.644], [-7.612, 3.647, 12.519], [-17.299, 3.551, 12.615], [-7.392, 0.836, 12.576], [-14.903, 5.04, 12.613], [-9.938, 4.911, 12.559], [-14.778, 2.24, 12.65], [-12.467, 3.57, 12.616], [-9.928, 2.331, 12.6], [-17.17, 0.829, 12.671], [-0.479, 2.348, 12.734], [-2.719, 1.139, 12.768], [-12.444, 0.962, 12.68], [-5.026, 2.413, 12.82], [-0.435, 5.055, 12.88], [-10.784, 0.9, 13.64], [-13.252, 5.011, 13.678], [-18.094, 2.234, 13.721], [-15.65, 3.624, 13.709], [-18.115, 4.994, 13.745], [-8.327, 2.262, 13.675], [-8.348, 5.018, 13.679], [-10.804, 3.626, 13.692], [-1.149, 0.95, 13.864], [-15.64, 0.886, 13.804], [-5.856, 0.906, 13.797], [-5.902, 3.79, 13.825], [-1.233, 3.713, 13.897], [-3.575, 5.087, 13.898], [-3.47, 2.462, 13.936], [-13.216, 2.261, 13.911], [-11.625, 5.013, 14.622], [-9.174, 0.903, 14.619], [-16.477, 2.267, 14.703], [-18.862, 3.615, 14.73], [-16.461, 4.971, 14.709], [-9.175, 3.64, 14.634], [-6.774, 2.329, 14.661], [-18.847, 0.895, 14.751], [-14.072, 3.673, 14.717], [-11.554, 2.25, 14.703], [-6.782, 5.088, 14.707], [-4.353, 1.013, 14.794], [-14.032, 0.863, 14.767], [-1.957, 5.081, 14.842], [-4.375, 3.779, 14.832], [-1.931, 2.339, 14.889], [-4.355, 0.967, 16.798], [-4.364, 3.713, 16.825], [-1.935, 5.056, 16.843], [-18.853, 0.909, 16.785], [-1.936, 2.321, 16.863], [-18.857, 3.644, 16.771], [-16.454, 4.996, 16.752], [-14.036, 0.889, 16.773], [-16.458, 2.272, 16.749], [-14.052, 3.646, 16.751], [-11.624, 5.008, 16.678], [-9.194, 0.912, 16.659], [-11.599, 2.266, 16.72], [-9.193, 3.651, 16.665], [-6.777, 5.058, 16.722], [-6.781, 2.315, 16.688], [-4.336, 0.939, 18.781], [-4.337, 3.674, 18.794], [-1.932, 5.041, 18.83], [-18.877, 0.924, 18.79], [-1.939, 2.305, 18.838], [-18.873, 3.666, 18.785], [-16.453, 5.016, 18.763], [-14.048, 0.907, 18.761], [-16.453, 2.282, 18.76], [-14.044, 3.638, 18.752], [-11.634, 5.013, 18.694], [-9.202, 0.921, 18.662], [-11.636, 2.277, 18.711], [-9.204, 3.658, 18.663], [-6.76, 5.038, 18.703], [-6.762, 2.3, 18.686], [-5.181, 2.303, 19.726], [-5.18, 5.043, 19.731], [-2.757, 0.936, 19.797], [-0.335, 2.298, 19.785], [-2.757, 3.674, 19.799], [-0.333, 5.033, 19.796], [-17.264, 0.913, 19.752], [-14.852, 2.277, 19.751], [-17.262, 3.654, 19.761], [-14.851, 5.006, 19.748], [-12.434, 0.909, 19.71], [-10.018, 2.288, 19.658], [-12.433, 3.646, 19.706], [-10.019, 5.025, 19.654], [-7.599, 0.932, 19.657], [-7.6, 3.666, 19.654], [-6.02, 3.673, 20.664], [-6.02, 0.941, 20.68], [-3.598, 2.307, 20.752], [-1.153, 3.671, 20.785], [-3.597, 5.044, 20.758], [-1.152, 0.933, 20.788], [-18.067, 2.285, 20.725], [-15.66, 3.636, 20.759], [-18.066, 5.029, 20.765], [-15.66, 0.907, 20.721], [-13.233, 2.277, 20.717], [-10.816, 3.658, 20.655], [-13.23, 5.01, 20.708], [-10.816, 0.92, 20.66], [-8.416, 2.301, 20.62], [-8.418, 5.036, 20.624], [-3.568, 5.057, 22.744], [-3.573, 2.315, 22.735], [-1.169, 3.709, 22.784], [-18.047, 5.064, 22.777], [-1.158, 0.948, 22.792], [-18.188, 2.348, 22.692], [-15.666, 3.582, 22.804], [-13.218, 4.983, 22.71], [-15.561, 0.797, 22.703], [-13.224, 2.266, 22.725], [-10.823, 3.664, 22.651], [-8.421, 5.045, 22.612], [-10.82, 0.928, 22.663], [-8.425, 2.308, 22.601], [-6.008, 3.692, 22.639], [-5.997, 0.946, 22.667]]}, "structure_relaxed_in_r2scan": {"lattice_angstrom": [[0.0, 5.472, 0.0], [-19.346, 0.0, 0.0], [2.665, 1.981, 41.114]], "species": ["O", "O", "O", "O", "O", "O", "O", "O", "O", "O", "O", "O", "O", "O", "O", "Co", "O", "Co", "Co", "Co", "Co", "Co", "Co", "Co", "Co", "Co", "Co", "Co", "Co", "Co", "Co", "Co", "O", "O", "O", "O", "O", "O", "O", "O", "O", "O", "O", "O", "O", "O", "Al", "O", "Al", "Al", "Al", "O", "Al", "P", "Al", "Al", "O", "Al", "P", "P", "P", "P", "Al", "P", "P", "P", "P", "P", "P", "Al", "Al", "Al", "P", "Al", "Al", "Al", "Al", "Al", "Al", "Al", "P", "P", "P", "P", "P", "Al", "P", "Al", "P", "Al", "P", "Al", "P", "Al", "P", "Al", "P", "Al", "P", "Al", "P", "Al", "P", "Al", "P", "Al", "P", "Al", "P", "Al", "P", "Al", "P", "Al", "P", "Al", "P", "Al", "P", "Al", "P", "Al", "P", "Al", "P", "Al", "P", "Al", "P", "Al", "P", "Al", "P", "Al", "P", "Al", "P", "Al", "P", "Al", "P", "Al", "P", "Al", "P", "Al", "P", "Al", "P", "Al", "P", "Al", "P", "Al", "P", "P", "P", "P", "Al", "P", "P", "Al", "Al", "Al", "Al", "Al", "Al", "P", "P", "P", "P", "P", "P", "Al", "O", "O", "P", "O", "Al", "Al", "Al", "Al", "Al", "Al", "O", "O", "O", "O", "O", "O", "O", "O", "O", "O", "O", "O", "O", "O", "Co", "Co", "Co", "Co", "Co", "Co", "Co", "Co", "Co", "Co", "Co", "Co", "Co", "Co", "Co", "Co", "O", "O", "O", "O", "O", "O", "O", "O", "O", "O", "O", "O", "O", "O", "O", "O", "Pd", "Pd", "Pd", "Pd", "Pd", "Pd", "Pd", "Pd", "Pd", "Pd", "Pd", "Pd", "Pd", "Pd", "Pd", "Pd", "O", "O", "O", "O", "O", "O", "O", "O", "O", "O", "O", "O", "O", "O", "O", "O", "Co", "Co", "Co", "Co", "Co", "Co", "Co", "Co", "Co", "Co", "Co", "Co", "Co", "Co", "Co", "Co", "O", "O", "O", "O", "O", "O", "O", "O", "O", "O", "O", "O", "O", "O", "O", "O", "Pd", "Pd", "Pd", "Pd", "Pd", "Pd", "Pd", "Pd", "Pd", "Pd", "Pd", "Pd", "Pd", "Pd", "Pd", "Pd"], "cartesian_positions_angstrom": [[-8.69, 1.734, -16.45], [-1.658, 0.493, -16.395], [-11.115, 0.334, -16.465], [-8.665, 4.438, -16.428], [-11.096, 3.063, -16.444], [-6.241, 0.341, -16.357], [-6.214, 3.097, -16.337], [-18.077, 4.157, -16.359], [-13.492, 1.696, -16.408], [-13.48, 4.412, -16.396], [-3.833, 1.771, -16.261], [-3.829, 4.469, -16.245], [-15.88, 2.984, -16.324], [-15.873, 0.284, -16.316], [-1.351, 3.116, -16.245], [-19.305, 5.446, -16.317], [-18.357, 1.541, -16.167], [-9.551, 0.409, -15.548], [-9.516, 3.03, -15.478], [-7.086, 1.739, -15.424], [-7.119, 4.43, -15.411], [-11.792, 1.702, -15.456], [-11.902, 4.414, -15.461], [-14.259, 0.377, -15.444], [-14.294, 2.987, -15.43], [-4.704, 0.382, -15.324], [-2.215, 4.538, -15.33], [-4.661, 3.104, -15.293], [-2.241, 1.803, -15.277], [-16.59, 1.632, -15.293], [-16.609, 4.35, -15.302], [-19.054, 3.002, -15.22], [-0.421, 4.696, -14.623], [-7.983, 0.368, -14.48], [-7.937, 3.052, -14.452], [-5.508, 1.751, -14.383], [-10.3, 4.505, -14.424], [-5.556, 4.432, -14.268], [-14.996, 4.488, -14.34], [-12.513, 0.352, -14.319], [-12.737, 3.037, -14.314], [-3.17, 0.471, -14.168], [-2.872, 3.174, -14.168], [-17.417, 2.973, -14.08], [-17.223, 0.331, -13.924], [-0.658, 1.842, -13.816], [-19.007, 0.332, -13.471], [-14.698, 1.612, -12.939], [-11.155, 5.455, -13.175], [-15.571, 5.633, -13.047], [-8.257, 0.355, -12.764], [-9.858, 1.157, -12.588], [-1.832, 2.851, -12.611], [-3.32, 0.847, -12.536], [-5.852, 4.169, -12.508], [-13.651, 2.945, -12.6], [-6.465, 0.614, -12.334], [-17.37, 3.117, -12.142], [-5.431, 1.788, -11.935], [-0.059, 4.282, -11.719], [-3.63, 4.407, -11.566], [-7.995, 3.933, -11.466], [-9.932, 2.543, -11.41], [-11.763, 3.993, -11.493], [-15.418, 4.1, -11.402], [-17.435, 1.49, -10.025], [-13.524, 1.46, -9.798], [-1.884, 1.58, -9.801], [-5.722, 1.299, -9.692], [-0.019, 5.598, -9.721], [-15.453, 5.625, -9.637], [-7.78, 5.394, -9.585], [-9.74, 1.25, -9.482], [-11.782, 5.417, -9.542], [-3.658, 5.572, -9.482], [-17.406, 2.776, -7.935], [-13.58, 2.687, -7.806], [-1.844, 2.76, -7.78], [-5.753, 2.782, -7.769], [-9.704, 2.717, -7.65], [-19.311, 4.187, -7.796], [-15.487, 4.143, -7.76], [-3.804, 4.098, -7.684], [-7.725, 4.061, -7.669], [-11.639, 4.048, -7.647], [-11.651, 0.009, -5.787], [-13.576, 1.376, -5.803], [-7.72, 0.012, -5.782], [-9.673, 1.335, -5.75], [-3.829, 0.026, -5.782], [-5.779, 1.377, -5.839], [0.046, 0.017, -5.819], [-1.897, 1.388, -5.82], [-15.506, -0.002, -5.816], [-17.407, 1.429, -5.89], [-9.673, 2.736, -3.869], [-11.608, 4.104, -3.869], [-5.804, 2.736, -3.869], [-7.738, 4.104, -3.869], [-1.935, 2.736, -3.869], [-3.869, 4.104, -3.869], [-17.412, 2.736, -3.869], [0.0, 4.104, -3.869], [-13.542, 2.736, -3.869], [-15.477, 4.104, -3.869], [-7.738, 0.0, -1.935], [-9.673, 1.368, -1.935], [-3.869, 0.0, -1.935], [-5.804, 1.368, -1.935], [0.0, 0.0, -1.935], [-1.935, 1.368, -1.935], [-15.477, 0.0, -1.935], [-17.412, 1.368, -1.935], [-11.608, 0.0, -1.935], [-13.542, 1.368, -1.935], [-5.804, 2.736, 0.0], [-7.738, 4.104, 0.0], [-1.935, 2.736, 0.0], [-3.869, 4.104, 0.0], [-17.412, 2.736, 0.0], [0.0, 4.104, 0.0], [-13.542, 2.736, 0.0], [-15.477, 4.104, 0.0], [-9.673, 2.736, 0.0], [-11.608, 4.104, 0.0], [-3.869, 0.0, 1.935], [-5.804, 1.368, 1.935], [0.0, 0.0, 1.935], [-1.935, 1.368, 1.935], [-15.477, 0.0, 1.935], [-17.412, 1.368, 1.935], [-11.608, 0.0, 1.935], [-13.542, 1.368, 1.935], [-7.738, 0.0, 1.935], [-9.673, 1.368, 1.935], [-1.935, 2.736, 3.869], [-3.869, 4.104, 3.869], [-17.412, 2.736, 3.869], [0.0, 4.104, 3.869], [-13.542, 2.736, 3.869], [-15.477, 4.104, 3.869], [-9.673, 2.736, 3.869], [-11.608, 4.104, 3.869], [-5.804, 2.736, 3.869], [-7.738, 4.104, 3.869], [0.011, 0.005, 5.774], [-1.912, 1.388, 5.803], [-15.469, -0.044, 5.838], [-17.385, 1.351, 5.799], [-11.668, -0.037, 5.805], [-13.551, 1.381, 5.831], [-7.738, 0.054, 5.779], [-9.717, 1.321, 5.765], [-3.83, 0.017, 5.824], [-5.809, 1.405, 5.832], [-19.275, 4.092, 7.665], [-11.647, 4.012, 7.788], [-15.479, 4.288, 7.872], [-17.256, 2.832, 7.633], [-3.789, 4.146, 7.766], [-7.808, 4.112, 7.75], [-13.743, 2.776, 7.752], [-5.714, 2.835, 7.734], [-1.892, 2.694, 7.785], [-9.676, 2.67, 7.652], [-11.719, 0.337, 9.264], [-19.16, 5.545, 9.545], [-1.819, 1.159, 9.643], [-5.419, 1.587, 9.617], [-13.782, 1.257, 9.652], [-8.474, 4.997, 9.683], [-9.673, 1.389, 9.677], [-17.266, 1.711, 9.808], [-3.726, 5.151, 9.957], [-18.744, 4.222, 10.646], [-5.287, 4.646, 10.926], [-17.329, 3.681, 10.96], [-3.033, 3.63, 10.968], [-6.652, 0.281, 11.04], [-4.715, 3.029, 11.221], [-15.971, 0.313, 11.26], [-1.907, 2.358, 11.629], [-9.152, 3.55, 11.518], [-13.221, 2.238, 11.604], [-7.615, 3.623, 12.523], [-17.302, 3.536, 12.597], [-7.411, 0.828, 12.58], [-14.904, 5.042, 12.592], [-9.932, 4.885, 12.543], [-14.751, 2.248, 12.654], [-12.458, 3.559, 12.604], [-9.931, 2.321, 12.6], [-17.157, 0.828, 12.657], [-0.466, 2.334, 12.735], [-2.715, 1.112, 12.76], [-12.438, 0.964, 12.668], [-5.046, 2.368, 12.796], [-0.424, 5.055, 12.86], [-10.776, 0.888, 13.633], [-13.244, 5.009, 13.665], [-18.102, 2.234, 13.726], [-15.642, 3.625, 13.699], [-18.125, 4.993, 13.741], [-8.322, 2.247, 13.681], [-8.336, 4.996, 13.675], [-10.793, 3.614, 13.686], [-1.152, 0.938, 13.856], [-15.635, 0.887, 13.784], [-5.861, 0.88, 13.782], [-5.887, 3.762, 13.806], [-1.228, 3.704, 13.873], [-3.579, 5.05, 13.891], [-3.48, 2.438, 13.901], [-13.208, 2.261, 13.883], [-11.623, 5.006, 14.615], [-9.173, 0.88, 14.619], [-16.468, 2.269, 14.694], [-18.849, 3.616, 14.736], [-16.458, 4.97, 14.694], [-9.174, 3.626, 14.638], [-6.779, 2.304, 14.677], [-18.851, 0.893, 14.755], [-14.063, 3.675, 14.707], [-11.55, 2.241, 14.698], [-6.764, 5.055, 14.701], [-4.36, 0.969, 14.791], [-14.022, 0.861, 14.749], [-1.962, 5.066, 14.829], [-4.368, 3.75, 14.814], [-1.942, 2.338, 14.862], [-4.362, 0.953, 16.79], [-4.37, 3.702, 16.807], [-1.941, 5.055, 16.827], [-18.857, 0.91, 16.784], [-1.943, 2.321, 16.84], [-18.858, 3.644, 16.773], [-16.45, 4.999, 16.746], [-14.032, 0.891, 16.763], [-16.459, 2.272, 16.747], [-14.053, 3.645, 16.743], [-11.624, 5.005, 16.681], [-9.196, 0.9, 16.669], [-11.596, 2.263, 16.717], [-9.193, 3.642, 16.675], [-6.782, 5.042, 16.722], [-6.788, 2.298, 16.7], [-4.346, 0.938, 18.785], [-4.347, 3.672, 18.791], [-1.935, 5.042, 18.824], [-18.877, 0.927, 18.796], [-1.941, 2.306, 18.829], [-18.874, 3.668, 18.794], [-16.455, 5.015, 18.771], [-14.049, 0.904, 18.764], [-16.456, 2.283, 18.769], [-14.048, 3.637, 18.758], [-11.634, 5.012, 18.706], [-9.206, 0.918, 18.682], [-11.636, 2.277, 18.719], [-9.207, 3.656, 18.684], [-6.771, 5.034, 18.717], [-6.772, 2.297, 18.709], [-5.184, 2.302, 19.738], [-5.184, 5.04, 19.74], [-2.76, 0.937, 19.797], [-0.341, 2.299, 19.792], [-2.76, 3.674, 19.797], [-0.336, 5.036, 19.799], [-17.266, 0.914, 19.765], [-14.853, 2.275, 19.76], [-17.263, 3.654, 19.773], [-14.852, 5.003, 19.759], [-12.434, 0.908, 19.722], [-10.02, 2.286, 19.68], [-12.434, 3.644, 19.719], [-10.02, 5.022, 19.678], [-7.603, 0.928, 19.682], [-7.604, 3.664, 19.681], [-6.02, 3.67, 20.688], [-6.02, 0.937, 20.695], [-3.597, 2.307, 20.759], [-1.159, 3.674, 20.79], [-3.596, 5.043, 20.763], [-1.157, 0.934, 20.795], [-18.076, 2.286, 20.748], [-15.663, 3.627, 20.781], [-18.069, 5.028, 20.777], [-15.658, 0.904, 20.74], [-13.236, 2.275, 20.731], [-10.821, 3.653, 20.678], [-13.23, 5.006, 20.728], [-10.82, 0.917, 20.682], [-8.421, 2.295, 20.654], [-8.421, 5.032, 20.659], [-3.573, 5.06, 22.762], [-3.581, 2.319, 22.756], [-1.189, 3.725, 22.801], [-18.054, 5.084, 22.808], [-1.175, 0.954, 22.811], [-18.246, 2.37, 22.726], [-15.667, 3.589, 22.863], [-13.202, 4.979, 22.741], [-15.542, 0.771, 22.731], [-13.22, 2.263, 22.751], [-10.826, 3.663, 22.689], [-8.424, 5.041, 22.664], [-10.813, 0.924, 22.698], [-8.43, 2.305, 22.652], [-6.017, 3.692, 22.678], [-6.0, 0.943, 22.695]]}}], "notes_on_the_results": {"notes": ["in 1 of its 2 cells the two crystals have mixed, so the interface isn't abrupt: the barrier there is that of the mixed layer found, and not of the contact's own crystal and face, and the interface energy includes the heat of that reaction, as far as this thin cell and short search let it go", "the search could add or remove atoms at the chemical potentials given, as if from a reservoir, and the interface energy includes what that gained; had the two crystals been their only source, with pure elements left over, the same cells would give −0.76 J/m², or less if those elements reacted in turn"]}, "run_times": ["structure search with the learned potential PET-MAD, 2 runs (235 to 310 atoms): 1,372 to 1,891 s each on 16 vCPUs (AMD EPYC).", "r²SCAN relaxation in our DFT code, 2 runs (235 to 310 atoms): 441 to 1,064 s each on 16 vCPUs (Intel Xeon).", "r²SCAN single point in our DFT code (235 atoms): 2,521 s on 16 vCPUs (Intel Xeon).", "r²SCAN single point in our DFT code (310 atoms): 324 s on 60 vCPUs (AMD EPYC)."]}